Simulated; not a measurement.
{"formula": "Ba6RhPdAu", "space_group": "P-31c", "property": "relaxed structure and formation energy", "method": {"name": "r²SCAN", "program": "dft", "known_error": "On alloys and other crystals with few anions or none in our tests, it missed measured formation enthalpies by 0.05 eV per atom and volumes by 1.5% on average. Its competing phases and elements may have used any of our builds. Put on one zero, their energies agreed within 0.13 meV per atom in nine of ten, but about one magnetic run in fifty ended in another state."}, "notes": ["A learned potential took the relaxation's first steps, and DFT finished it. No distortion of lower symmetry was looked for, except any that an order of spins or orbitals brings, so the crystal may be unstable against one.", "The values with spin–orbit coupling rest on a further run, with no atom moved. All the others leave it out.", "The hull is built from a list of measured and predicted phases of these elements, in the same method. Most of those were relaxed by a learned potential and then loosely by DFT, which in a few left the potential's cell as it was.", "In our tests the cohesive energies of 22 transition metals missed by 0.4 eV per atom on average, and a compound carries its elements' errors in proportion.", "The states at the Fermi level are averaged over about 0.1 eV.", "The formation energy is relative to bcc Ba, fcc Rh, fcc Pd (ferromagnetic in r²SCAN, unlike the real metal; the moments lower that metal by about 10 meV per Pd atom) and fcc Au.", "Our list of phases has no other structure of this formula, so none was compared."], "structure": {"cell": {"a": 7.839, "c": 15.147}, "sites": [["Ba", "12i", 0.0105, 0.3469, 0.1341], ["Rh", "2c", "1/3", "2/3", 0.25], ["Pd", "2d", "2/3", "1/3", 0.25], ["Au", "2b", 0, 0, 0]], "relaxed_in": "r²SCAN", "before_relaxation": {"source": "a calculated one from the Alexandria database", "space_group": "P-31c", "cell": {"a": 7.912, "c": 15.204}, "sites": [["Ba", "12i", 0.0091, 0.346, 0.1333], ["Rh", "2c", "1/3", "2/3", 0.25], ["Pd", "2d", "2/3", "1/3", 0.25], ["Au", "2b", 0, 0, 0]]}}, "values": {"formation_energy_eV_per_atom": -0.417, "energy_above_hull_meV_per_atom": 10, "cohesive_energy_eV_per_atom": 3.22, "band_gap_eV": 0.0, "states_at_fermi_level_per_eV_per_atom": 0.6, "unenhanced_sommerfeld_coefficient_mJ_per_K2_per_mol_of_atoms": 1.41, "density_g_per_cm3": 5.07, "volume_Å3_per_atom": 44.78, "magnetic_order": "none", "formation_energy_with_spin_orbit_eV_per_atom": -0.411, "band_gap_with_spin_orbit_eV": 0.0, "states_at_fermi_level_with_spin_orbit_per_eV_per_atom": 0.6, "dimensions_of_bonding": 3, "is_polar": false, "nearest_neighbours_Å": {"Ba–Rh": 3.07, "Ba–Pd": 3.17, "Ba–Au": 3.36}, "neighbours": {"Ba": "1 Rh at 3.07 Å, 1 Pd at 3.17 Å and 1 Au at 3.36 Å", "Rh": "6 Ba at 3.07 Å [octahedron]", "Pd": "6 Ba at 3.17 Å [octahedron, angles 85 to 92°]", "Au": "6 Ba at 3.36 Å [octahedron]"}, "lowest_mixture_of_other_formulas": [{"formula": "Ba5RhAu2", "space_group": "Pbam", "share_of_atoms": 0.444, "formation_energy_eV_per_atom": -0.512, "structure_is_by_analogy": true}, {"formula": "Ba2Pd", "space_group": "R3m", "share_of_atoms": 0.333, "formation_energy_eV_per_atom": -0.452, "structure_is_from": "OQMD"}, {"formula": "Ba3Rh", "space_group": "C2/m", "share_of_atoms": 0.222, "formation_energy_eV_per_atom": -0.224, "structure_is_by_analogy": true}], "energy_above_that_mixture_meV_per_atom": 10}, "notes_on_the_results": {"notes": ["No lower state came from starting with parallel spins."]}, "run_times": {"relaxation_and_ground_state": ["The learned potential PET-MAD, first guess at the structure, which DFT may not use (18 atoms): 14 s on 4 vCPUs (AMD EPYC).", "r²SCAN single point, 2 runs (18 atoms): 19 s (48 k-points, light settings) and 96 s (18 k-points, spin-polarised) on 4 vCPUs (AMD EPYC).", "r²SCAN single point, 2 runs (18 atoms, 48 k-points, spin-polarised, light settings): 16 to 19 s each on 16 vCPUs (AMD EPYC).", "r²SCAN relaxation, 2 runs (18 atoms): 19 s (75 k-points, 5 steps) and 20 s (150 k-points, 2 steps) on 16 vCPUs (AMD EPYC).", "r²SCAN single point with band energies (18 atoms, 75 k-points, bands at 54 k-points): 28 s on 16 vCPUs (AMD EPYC).", "r²SCAN single point with density of states (18 atoms, 32 k-points, 256-point k-mesh for the density of states): 20 s on 16 vCPUs (AMD EPYC).", "r²SCAN+SOC single point with density of states (18 atoms, 32 k-points, 256-point k-mesh for the density of states): 55 s on 16 vCPUs (AMD EPYC).", "Together these used 56 vCPU-minutes."]}}